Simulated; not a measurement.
{"formula": "Rb5Np2F12", "space_group": "P-1", "property": "plasma frequency and Fermi velocity", "method": {"name": "r²SCAN+U (U = 1 eV on Np)", "program": "The DFT code and BoltzTraP2 26.3.1", "known_error": "In our tests on 28 metals, its plasma frequencies missed the measured ones by 13% in the median and were mostly too high, most of all in the magnets Fe and FeSn, at 1.7 and 2.6 times the measured."}, "notes": ["BoltzTraP2 interpolated the bands from 2185 irreducible k-points. The sums over the Fermi surface are at 300 K, without spin–orbit coupling. The plasma frequency is Drude's, unscreened. All electrons are taken to have one mean free path λ, which isn't calculated. Correlations that make electrons heavier are left out.", "In reality an actinide's 5f bands are much changed by spin–orbit coupling and by correlation, which are left out, so these figures are only a rough guide wherever those bands reach the Fermi level.", "These figures depend on the U, and this method can leave a real Mott insulator metallic.", "These are the figures of the magnetic order that is given, and can change much with that order.", "The remaining notes are on the crystal's structure and ground state.", "The ground state's moments on neptunium are the spins alone, without the orbital moments that spin–orbit coupling brings. The real moments on neptunium, and their order, may be quite different, or they may vanish.", "An order of f orbitals can distort a crystal far more here than it really does.", "r²SCAN+U can choose the wrong magnetic order, or give one to a crystal that really has none."], "caution": "Some of these results are doubtful; see the notes after them.", "values": {"plasma_frequency_eV": 0.24, "rms_fermi_velocity_1e5_m_per_s": 0.28, "resistivity_times_mean_free_path_1e-16_ohm_m2": 256, "lowest_plasma_frequency_eV": 0.02, "highest_plasma_frequency_eV": 0.42, "resistivity_times_mean_free_path_along_best_axis_1e-16_ohm_m2": 87.1, "resistivity_times_mean_free_path_along_worst_axis_1e-16_ohm_m2": null, "spin_polarisation_of_current_percent": 100}, "structure": {"cell": {"a": 6.919, "b": 7.725, "c": 8.239, "alpha": 63.21, "beta": 86.56, "gamma": 77.14}, "sites": [["Rb", "1a", 0, 0, 0], ["Rb", "2i", 0.02, 0.7118, 0.5848], ["Rb", "2i", 0.4955, 0.5085, 0.2375], ["Np", "2i", 0.492, 0.0019, 0.2504], ["F", "2i", 0.2624, 0.8136, 0.2911], ["F", "2i", 0.2715, 0.2864, 0.1903], ["F", "2i", 0.3084, 0.3105, 0.574], ["F", "2i", 0.3099, 0.7816, 0.8995], ["F", "2i", 0.3325, 0.9416, 0.538], ["F", "2i", 0.3486, 0.1392, 0.9436]], "relaxed_in": "r²SCAN+U (U = 1 eV on Np)", "starting_structure": "a calculated one from the Alexandria database"}, "ground_state": {"method": "r²SCAN+U", "program": "dft", "energy_above_hull_meV_per_atom": 49, "magnetic_order": "ferromagnetic", "kind_of_order_is_decided_in_this_method": false}, "notes_on_the_results": {"notes": ["The plasma frequency is 0.42 eV along c, 0.04 at 13° from the normal to the ac plane and 0.02 normal to the bc plane, with a root mean square of 0.24.", "The resistivity times λ is 87.1 × 10⁻¹⁶ Ω m² along c, 4900 at 13° from the normal to the ac plane and 35000 normal to the bc plane, with a harmonic mean of 256. A product of over 999 isn't given as a value, since it is only rough, and the k-mesh's noise can make it far too low.", "The mean plasma frequency is 0.24 eV for the majority spin and 0.00 eV for the minority spin, which add in squares. In these sums the two spins have 0.57 and 0.00 states per eV and atom. With one relaxation time, the current's spin polarisation is 100%, in favour of the majority spin.", "A plasma frequency under 0.2 eV may be mostly the k-mesh's noise.", "The remaining notes are on the crystal's structure and ground state.", "The crystal's relaxation moved far from the starting structure.", "The crystal's relaxation began in space group C2/m with 19 atoms in the primitive cell, and didn't keep that symmetry.", "The magnetic order is undecided, since the lowest states are too close to rank with confidence.", "The crystal comes out as a metal with its U, which suits insulators: a U favours moments, and an order of charges or orbitals that would open a gap can be missed."]}, "run_times": {"this_property": ["r²SCAN+U single point with band energies, 8 runs (19 atoms, 280 k-points, spin-polarised): from 2.6 min (bands at 320 k-points) to 15 min (bands at 772 k-points) on 16 vCPUs, summing to 47 min.", "BoltzTraP2, band interpolation and Boltzmann transport, 4 runs (19 atoms, 2 bands): from 2 s (106 irreducible k-points) to 25 s (2,185 irreducible k-points) on 4 vCPUs (AMD EPYC), summing to 33 s.", "Together these used 13 vCPU-hours."]}}